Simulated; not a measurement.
{"material": "amorphous Si₈₁N₁₉ at 2.289 g/cm³", "nominal_atomic_percent": {"N": 19.0, "Si": 81.0}, "how_its_cells_were_made": "Learned potentials (NEPs) cooled 6 melts of about 100 atoms (starting temperature 2700 to 3300 K) at 4.8 to 82 K/ps, at the stated density. Of several coolings of each, the amorphous one of lowest energy was annealed by the learned potential PET-MAD. The amorphous ones were 5 from NEP89 and 1 from the NEP fitted to PBEsol. VASP, in r²SCAN+rVV10 without spin, then relaxed each glass's atoms at 0 K. Springs hindered gas molecules from forming while it was hot. The density is an input. So fast a quench leaves far more dangling bonds than a real film has, and the composition may really crystallise or unmix.", "cell": "Number 4 of 6. One cell's values scatter about the glass's.", "atoms_in_the_cell": {"N": 18, "Si": 79}, "structure": {"method": "A learned potential's quench, last relaxed in r²SCAN+rVV10 by our DFT code.", "cubic_cell_side_angstrom": 12.147, "positions_angstrom": {"N": [[7.45, 5.68, 2.23], [10.34, 5.69, 2.56], [1.18, 0.7, 7.3], [9.27, 12.06, 9.63], [11.1, 4.51, 0.02], [6.51, 0.33, 8.91], [7.84, 2.25, 10.28], [4.66, 4.73, 10.5], [8.95, 3.34, 1.67], [5.11, 1.96, 11.08], [6.19, 3.31, 2.74], [4.03, 3.62, 0.95], [4.58, 5.9, 8.31], [5.48, 2.91, 8.6], [10.93, 1.56, 6.09], [3.43, 11.58, 5.98], [10.23, 1.74, 11.84], [6.72, 3.98, 0.07]], "Si": [[10.59, 11.13, 8.82], [11.67, 5.3, 1.48], [4.67, 4.24, 2.48], [3.3, 8.76, 3.96], [1.36, 6.31, 9.9], [9.46, 1.54, 10.22], [4.81, 6.9, 6.89], [0.36, 0.88, 5.75], [11.68, 4.88, 10.53], [5.39, 8.55, 2.71], [6.19, 2.38, 4.24], [8.96, 7.25, 11.63], [0.2, 7.67, 1.22], [9.05, 8.59, 3.2], [5.48, 0.25, 3.62], [7.97, 3.87, 10.97], [0.84, 8.38, 11.16], [2.77, 7.48, 5.95], [7.35, 10.81, 12.14], [11.89, 5.06, 5.86], [4.77, 9.68, 9.05], [1.7, 5.77, 4.67], [11.2, 2.8, 9.14], [10.14, 4.97, 4.17], [0.25, 11.07, 4.45], [2.83, 2.37, 1.1], [4.84, 3.69, 5.57], [0.0, 6.67, 7.81], [5.91, 6.24, 2.91], [7.15, 9.83, 3.72], [7.38, 11.71, 2.31], [5.64, 9.16, 7.01], [10.86, 3.17, 6.89], [10.69, 9.38, 1.72], [6.3, 0.59, 7.14], [0.2, 0.72, 8.8], [5.54, 4.59, 8.97], [3.76, 0.85, 11.29], [1.18, 0.44, 10.94], [7.62, 11.38, 9.75], [8.67, 4.13, 7.04], [9.43, 0.45, 3.27], [9.38, 9.52, 11.98], [7.8, 5.21, 9.06], [1.1, 8.69, 7.18], [3.26, 0.32, 2.76], [7.36, 4.01, 1.69], [9.78, 3.38, 0.15], [7.63, 9.42, 8.37], [5.16, 8.08, 10.67], [7.77, 2.08, 6.01], [7.41, 7.44, 9.87], [12.09, 8.78, 5.1], [9.38, 10.35, 6.82], [9.51, 0.54, 5.65], [5.2, 11.19, 5.76], [10.44, 6.8, 9.65], [6.25, 1.82, 9.74], [8.92, 6.58, 1.98], [2.62, 10.97, 4.52], [3.04, 3.93, 4.14], [9.96, 2.81, 3.03], [1.25, 7.72, 3.35], [3.66, 11.18, 0.68], [8.53, 5.98, 5.56], [11.72, 1.15, 0.49], [2.9, 0.38, 7.38], [6.11, 5.79, 5.29], [0.23, 2.91, 2.14], [10.95, 9.17, 10.22], [9.77, 8.28, 5.44], [4.58, 2.15, 7.3], [11.37, 11.58, 2.3], [3.84, 6.17, 9.92], [1.65, 2.0, 3.88], [5.38, 9.48, 0.5], [3.41, 11.46, 9.5], [2.07, 10.45, 11.24], [5.09, 3.61, 11.73]]}}, "density": {"method": "It's an input.", "g_per_cm3": 2.29}, "pressure": {"method": "The static pressure at that density, in r²SCAN+rVV10 by our DFT code.", "known_error": "It was within 1.5 GPa of VASP's in 19 films. It depends on the quench, and isn't a prediction of a deposited film's stress.", "gpa": -4.2}, "thermal_conductivity": {"method": "Calculated by the harmonic theory of Allen and Feldman, in r²SCAN+rVV10 without spin, by our plane-wave PAW DFT code. That relaxed the cell's atoms again at its volume, to 0.003 eV/Å, and found its force constants by perturbation theory, at 500 eV and the k-point (¼, ¼, ¼). They were interpolated to 4×4×4 wavevectors. The long-ranged forces of the Born charges are left out in this cell, where the filled and empty levels at that k-point, which may be a defect's, lie within 0.5 eV, and the levels there are smeared by 0.05 eV. A mode's diffusivity sums its couplings to the others by the heat flux, and we gave that sum's delta function a Gaussian's standard deviation of 1.2 meV, which is four spacings of the lower half of the modes. The modes have Bose–Einstein statistics, and the structure is frozen at every temperature. Anharmonicity, the long free paths of sound waves, any electrons' heat and a film's interfaces are left out.", "known_error": "It failed its check, and can read far too low. For 17 films of silicon nitride, silicon and carbon at room temperature, it gave a median 0.7 of the measured value, and 0.4 to 1.0 for eight in ten. It told them apart no better than one constant does. Hydrogenated silicon came out at a third of the measured value, and a bulk diamond-like carbon at under a tenth. Three carbon films read 0.8 to 1.5 at room temperature, and 0.4 to 0.9 at 100 K.", "cautions": ["Some of these results are doubtful; see the notes after them."], "at_300_k_w_per_m_k": 0.714, "along_x_y_and_z_at_300_k_w_per_m_k": [0.653, 0.725, 0.765], "by_temperature_w_per_m_k": {"100 K": 0.418, "150 K": 0.559, "200 K": 0.638, "250 K": 0.685, "300 K": 0.714, "400 K": 0.747, "500 K": 0.763, "600 K": 0.772}, "notes_on_the_results": {"cautions": ["In this cell, halving or doubling the Gaussian changes the value at 100 K by 16%."]}}, "run_times": ["r²SCAN+rVV10 relaxation, perturbation theory and Allen–Feldman sums in our DFT code (97 atoms): 609 s on 16 vCPUs (AMD EPYC)."]}